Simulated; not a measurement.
{"formula": "PrInO3", "space_group": "Pnma", "property": "point defect", "of": {"defect": "Pr vacancy"}, "method": {"name": "HSE06 supercell at one k-point, with the atoms held where r²SCAN left them after a search in PBEsol, and corrected for its size", "program": "VASP 6.6.1, with our DFT code for the band gap and the permittivities, and pydefect 0.10.1 for the correction", "known_error": "This sort of defect wasn't checked systematically, but donors' levels deeper than 0.1 eV were 0.3 eV from measured ones on average, and anion vacancies' 0.5 eV; it binds localised holes less deeply than our study in r²SCAN, by up to 2 eV in the widest gaps."}, "notes": ["Charges from +3 to −3 were calculated, in a supercell of 80 atoms whose images lie 11.4 Å apart. There, at one mean-value k-point, away from Γ, VASP relaxed 45 defect structures with PBEsol, and then, with r²SCAN, the best at each charge that the defect held. A relaxation stops, often at its first step in the second functional, once it is predicted to gain under 4 meV more in the first or 8 meV in the second, and that gain is counted. One that runs out of steps may have up to 50 meV left. The size correction (after Kumagai and Oba) uses a static permittivity of 18 to 22 by axis.", "At a charge of −1 or above, the vacancy's holes can bond the anions around it in many ways. So further starting structures brought those anions together, or moved one towards the empty site. The most promising new structures, if any, were also relaxed in r²SCAN, and count where it finds them clearly lower. A still lower one isn't ruled out. A real Pr ion may take a hole itself, and turn tetravalent, so a state or level that has holes on other atoms may not be real.", "Only the nearest neighbours are listed, so longer bonds may be left out.", "The remaining notes are on the crystal's structure and ground state.", "Pr is calculated as trivalent, with its 4f electrons held in the core, so their moment and levels are left out. Its PAW file is pslibrary's, regenerated with an added f projector that was set by agreement with VASP.", "Pr's filled 4f level can really lie above the anions' bands, and narrow the gap greatly.", "The gap in r²SCAN is usually too narrow, unless a real 4f level lies inside it."], "caution": "Some of these results are doubtful; see the notes after them.", "values": {"host_band_gap_eV": 4.21, "stable_charges": null, "transition_levels": [{"charges": "+1/-1", "above_valence_band_eV": null, "below_conduction_band_eV": null}, {"charges": "-1/-3", "above_valence_band_eV": 1.39, "below_conduction_band_eV": 2.82}]}, "structure": {"cell": {"a": 5.958, "b": 8.205, "c": 5.676}, "sites": [["Pr", "4c", 0.0606, 0.25, 0.4812], ["In", "4a", 0, 0, 0], ["O", "4c", 0.4526, 0.25, 0.6182], ["O", "8d", 0.1971, 0.5618, 0.6945]], "relaxed_in": "r²SCAN", "starting_structure": "a calculated one from the Materials Project"}, "ground_state": {"method": "r²SCAN", "program": "our DFT code", "energy_above_hull_meV_per_atom": 0, "magnetic_order_without_4f_moments": "none"}, "notes_on_the_results": {"notes": ["VASP then ran HSE06 on six of the defect's structures and on the perfect cell, with the atoms held. Those are the states that were stable in r²SCAN or might become so, and the hybrid hasn't tested any other charge. The valence-band top is the perfect cell's highest level, moved by r²SCAN's step from its k-point to the true top, and the gap of 4.2 eV is HSE06's by our DFT code. The 4f electrons of Pr are held in the core, so any band edge, level or trapping that they would bring is left out.", "As the Fermi level rises through the gap, the defect's charge seems to go from +1 to −1, then −3. (+1/−1) isn't settled: at a charge of 0, its hole might trap itself in so polar a crystal, and no distortion that would trap it was calculated. Whatever that state's energy, the charges +1 and −1 cross 1.36 eV above the valence-band top and 2.84 eV below the conduction-band bottom, so the acceptor level is at least that deep. The charge of +1 may not be stable at all, since the state at a charge of 0 may lie lower. (−1/−3) lies 1.39 eV above the valence-band top and 2.82 eV below the conduction-band bottom. It takes more than one electron at once (negative U), and there the charge −2 lies 0.15 eV higher.", "Counting from the valence-band top, the study from r²SCAN's energies, in the same gap, has (+3/+1) at 0.02 eV; (+1/−2) unsettled at 1.19 eV; (−2/−3) at 1.61 eV. That study's energy at a charge of −2 isn't plain r²SCAN's, whose self-interaction tends to spread a carrier. The trapped hole's energy is taken from its orbital, as calculated in the same structure without that carrier.", "At a charge of −3, its 6 nearest O (at first 2.36 to 2.67 Å away) move by 0.2 to 0.4 Å outwards. At a charge of −1, its 6 nearest O (at first 2.36 to 2.67 Å away) move by up to 0.5 Å outwards and 0.3 Å inwards, and two O have formed a bond of 1.54 Å. At a charge of +1, one O atom nearby moves 2.7 Å, into the empty site, and then has 2 O at 1.47 Å.", "At a charge of −1, HSE06 leaves a force of 1.1 eV/Å, net of any in the perfect cell, on an atom, so that state might gain up to some tenths of an eV by relaxing. With self-interaction taken out, the study in r²SCAN traps a hole 1.61 eV from the valence-band top, at a charge of −2. Methods can differ by half an eV or more on such a carrier, even on one structure.", "HSE06 often makes so wide a gap too narrow, by a few tenths of an eV or, in the widest, by over 2 eV, so levels may lie further from one edge or both than is given, and one just inside the true gap may be missed.", "The remaining notes are on the crystal's structure and ground state.", "Learned potentials relaxed some other structures of this formula and put them higher, and DFT didn't calculate them, so one may still be lower."]}, "run_times": {"this_property": ["Our DFT code, r²SCAN single point (20 atoms, 36 k-points): 7 s on 4 vCPUs (AMD EPYC 9R45).", "Our DFT code, HSE06 single point with band energies (20 atoms, 24 k-points, bands at 2 k-points): 57 s on 16 vCPUs (AMD EPYC).", "Our DFT code, r²SCAN single point with band energies (20 atoms, 64 k-points, bands at 4 k-points): 18 s on 4 vCPUs (Intel Xeon 6975P-C).", "Our DFT code, r²SCAN DFPT Γ-point phonons, permittivity and Born charges with their ground state (20 atoms, 36 k-points, 144-point k-mesh for the field's response in a reduced basis): 27 min on 4 vCPUs (Intel Xeon 6975P-C).", "pydefect, finite-size charge corrections, 67 runs: 1 to 4 s each on 4 vCPUs, summing to 2.8 min.", "Its runs, timed or not, include those on the perfect crystal, and the semilocal search for the defect's structures."]}}